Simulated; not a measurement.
{"formula": "Ni6IrCu2", "space_group": "C2/m", "property": "orbital make-up of the electronic states", "method": {"name": "r²SCAN, with Löwdin's projections of the states", "program": "our DFT code", "known_error": "In our tests on 61 crystals, our DFT code and VASP agreed within 0.05 eV on a centre and 1 point on a share nine times in ten, but another choice of orbitals often changes a share by 10 to 60% of itself, and typically moves a centre by 0.1 eV, or by 0.3 for an early metal's d and 0.7 for a metal's p."}, "notes": ["Our DFT code projects the states on free atoms' orbitals, made orthogonal by Löwdin's method, and our own script averages over energy, so counts and shares are approximate.", "A shell's centre is the mean energy of the middle 80% of its filled states, over all its element's atoms, and its marks are the means around their 10% and 90% points. Its count includes its share of the bonds, so a formally empty shell has one too.", "Energies are from the Fermi level, and states are counted down to −12 eV. A shell may have gaps between its marks, so its centre is a mean and needn't be a level. Weight in a distant band can pull a mark far out, and the centre too.", "Densities of states are of both spins, and are converged to about 5%, except beside narrow peaks and in dips. Those at the Fermi level are averaged over about 0.1 eV, so beside a steep edge they take in its tail.", "The rest of the states lies in shells that aren't named, such as most elements' outer s, or in no orbital, as between the atoms. Most metals' empty p shells aren't projected on, so their neighbours' counts and shares take in part of that weight.", "These states are calculated without spin–orbit coupling, which would split Ir 5d.", "The remaining notes are on the crystal's structure and ground state.", "r²SCAN can give a metal moments that are too large, or that the real one lacks, and can choose the wrong order."], "values": {"filled_shells": {"Ni 3d": {"electrons_per_atom": 8.8, "centre_eV": -1.99, "lower_mark_eV": -4.1, "upper_mark_eV": -0.5}, "Ir 5d": {"electrons_per_atom": 8.0, "centre_eV": -3.96, "lower_mark_eV": -6.3, "upper_mark_eV": -0.7}, "Cu 3d": {"electrons_per_atom": 9.8, "centre_eV": -2.92, "lower_mark_eV": -4.2, "upper_mark_eV": -1.2}}, "states_at_the_fermi_level_per_eV_per_atom": 1.09, "mean_states_per_eV_per_atom_in_ranges_from_the_fermi_level": {"−1.5 to 0 eV": 1.92, "−0.3 to 0 eV": 1.26, "0 to 0.3 eV": 1.03, "0 to 1.5 eV": 0.59}, "shares_at_the_fermi_level_percent": {"Ni 3d": 78, "Ir 5d": 9, "Cu 3d": 5, "the rest": 8}, "states_at_the_fermi_level_per_eV_per_atom_of_its_element": {"Ni 3d": 1.27, "Ir 5d": 0.9, "Cu 3d": 0.25}}, "structure": {"cell": {"a": 8.27, "b": 2.509, "c": 9.953, "beta": 94.91}, "sites": [["Ni", "4i", 0.1329, 0, 0.4345], ["Ni", "4i", 0.2839, 0, 0.1115], ["Ni", "4i", 0.4314, 0, 0.7779], ["Ir", "2a", 0, 0, 0], ["Cu", "4i", 0.1491, 0, 0.6742]], "relaxed_in": "r²SCAN", "starting_structure": "a calculated one from the Alexandria database"}, "ground_state": {"method": "r²SCAN", "program": "our DFT code", "energy_above_hull_meV_per_atom": 119, "magnetic_order": "ferromagnetic"}, "notes_on_the_results": {"notes": ["Within 1.5 eV of the Fermi level the density of states, per eV and atom and averaged over about 0.1 eV, is highest (2.84) at −1.00 eV. Within 1.5 eV of the Fermi level it is lowest (0.30) at the upper end of that range."]}, "run_times": {"this_property": ["Our DFT code, r²SCAN single point with density of states (9 atoms, 900 k-points, 5,103-point k-mesh for the density of states, spin-polarised): 2.5 min on 16 vCPUs (AMD EPYC)."]}}